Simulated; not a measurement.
{"material": "amorphous Zr₄₇Al₃₁Hf₁₁Y₁₁ oxide", "nominal_atomic_percent": {"Al": 11.11, "Hf": 3.94, "O": 64.16, "Y": 3.94, "Zr": 16.85}, "how_its_cells_were_made": "The learned potential PET-MAD-S 1.6 cooled 6 melts of about 101 atoms (starting temperature 3400 to 4400 K) at 75 to 96 K/ps, with its pressure corrected to DFT's, to 45% of their starting temperature, and then to 300 K in a few ps. VASP, in r²SCAN+rVV10 without spin, then relaxed each glass's atoms and volume at 0 K. Springs kept the hot anions from pairing. So fast a quench leaves more disorder than a real glass has, and the composition may really crystallise or unmix.", "cell": "Number 2 of 6. One cell's values scatter about the glass's.", "atoms_in_the_cell": {"Al": 10, "Hf": 4, "O": 63, "Y": 4, "Zr": 17}, "structure": {"method": "A learned potential's quench, last relaxed in r²SCAN+rVV10 by our DFT code.", "cubic_cell_side_angstrom": 10.775, "positions_angstrom": {"Al": [[2.56, 3.46, 4.62], [3.53, 2.71, 9.07], [7.03, 1.2, 1.58], [1.72, 5.23, 8.44], [6.58, 9.29, 0.66], [1.35, 6.01, 0.67], [10.24, 0.41, 8.31], [3.48, 4.9, 1.74], [8.6, 8.61, 8.49], [1.23, 2.63, 7.31]], "Hf": [[5.82, 6.92, 6.46], [2.75, 1.69, 1.66], [8.58, 2.36, 6.01], [5.19, 5.08, 9.25]], "O": [[0.89, 3.63, 8.76], [8.59, 10.45, 8.26], [3.31, 4.45, 8.57], [9.53, 4.55, 10.2], [8.52, 3.01, 7.96], [6.92, 10.13, 4.84], [10.37, 8.87, 10.12], [1.41, 6.37, 9.77], [6.46, 0.21, 0.26], [9.23, 5.44, 6.56], [2.19, 4.91, 3.66], [6.95, 1.31, 7.08], [2.84, 1.9, 7.67], [1.92, 0.16, 5.24], [2.84, 8.5, 7.8], [7.21, 8.28, 7.36], [5.29, 2.83, 8.68], [7.05, 4.58, 2.75], [6.68, 9.01, 2.45], [1.5, 3.61, 5.95], [9.91, 2.98, 4.57], [1.6, 2.38, 3.51], [10.62, 1.58, 6.96], [9.92, 1.35, 9.85], [7.03, 4.81, 9.95], [2.59, 8.86, 10.29], [5.01, 8.49, 0.41], [8.91, 6.87, 9.06], [5.95, 1.49, 2.93], [10.63, 10.37, 3.34], [0.84, 1.52, 1.12], [4.67, 5.51, 3.05], [3.15, 2.01, 10.56], [1.13, 6.4, 7.27], [7.32, 2.59, 0.56], [4.76, 0.69, 5.85], [4.23, 3.3, 5.04], [1.0, 10.35, 8.29], [10.11, 8.36, 7.39], [9.07, 0.6, 5.17], [6.8, 3.07, 5.25], [3.9, 3.22, 2.3], [1.21, 8.97, 1.79], [4.26, 8.12, 3.23], [4.95, 8.84, 6.01], [7.62, 6.52, 1.27], [6.48, 5.19, 7.42], [4.44, 5.1, 0.27], [4.08, 6.15, 5.85], [9.8, 3.59, 1.71], [1.63, 4.28, 1.0], [2.65, 6.62, 1.7], [5.06, 10.32, 8.4], [1.43, 7.63, 4.61], [9.47, 8.29, 4.57], [6.71, 6.85, 4.65], [5.01, 6.94, 8.56], [7.72, 8.74, 10.23], [10.36, 5.9, 3.99], [8.52, 0.49, 2.09], [10.63, 6.48, 1.41], [9.27, 8.69, 1.91], [3.52, 10.68, 2.16]], "Y": [[2.97, 10.51, 6.99], [7.37, 1.49, 9.32], [10.38, 10.48, 0.98], [4.98, 10.17, 3.92]], "Zr": [[6.25, 6.84, 2.81], [9.15, 7.41, 0.23], [8.39, 5.01, 8.33], [3.13, 8.73, 1.45], [4.31, 8.66, 9.22], [0.11, 4.16, 3.29], [0.31, 1.0, 4.62], [10.4, 6.88, 5.96], [3.15, 6.66, 4.26], [1.02, 8.28, 8.66], [0.09, 3.05, 10.68], [0.04, 7.86, 3.06], [5.31, 2.44, 6.58], [8.01, 4.42, 0.94], [8.52, 9.9, 3.66], [5.64, 3.42, 3.49], [6.44, 10.07, 6.78]]}}, "density": {"method": "The volume that VASP's r²SCAN+rVV10 gave after the learned potential's quench.", "known_error": "It was 4% from the measured density (root mean square) in 45 oxide glasses and dense films.", "g_per_cm3": 5.17}, "thermal_conductivity": {"method": "Calculated by the harmonic theory of Allen and Feldman, in r²SCAN+rVV10 without spin, by our plane-wave PAW DFT code. That relaxed the cell's atoms again at its volume, to 0.003 eV/Å, and found its force constants by perturbation theory, at 500 eV and Γ. They were interpolated to 4×4×4 wavevectors, with the long-ranged forces of the Born charges. A mode's diffusivity sums its couplings to the others by the heat flux, and we gave that sum's delta function a Gaussian's standard deviation of 1.2 meV, which is four spacings of the lower half of the modes. The modes have Bose–Einstein statistics, and the structure is frozen at every temperature. Anharmonicity, the long free paths of sound waves, any electrons' heat and a film's interfaces are left out.", "known_error": "It usually reads low, and it failed its check on films. For about 55 bulk oxide glasses at room temperature, it gave a median 0.8 of the measured value, and 0.65 to 1.1 for eight in ten. About a quarter of those were measured as diffusivities, which we multiplied by our own heat capacities. For 19 oxide and nitride films the median was 0.8 too, but that range was 0.5 to 1.6, and it predicted the changes between one laboratory's films no better than assuming none. In–Zn and In–Ga–Zn oxides read 0.45 to 0.75, and no oxide of Hf or Zr could be checked. Other temperatures are nearly unchecked, and the cold values can be much lower still, as Si₃N₄'s was at 100 K.", "at_300_k_w_per_m_k": 0.916, "along_x_y_and_z_at_300_k_w_per_m_k": [0.864, 0.899, 0.986], "by_temperature_w_per_m_k": {"100 K": 0.442, "150 K": 0.62, "200 K": 0.752, "250 K": 0.847, "300 K": 0.916, "400 K": 1.0, "500 K": 1.05, "600 K": 1.08}}, "dielectric_response": {"method": "Perturbation theory in r²SCAN+rVV10 by our DFT code, on a shifted 2×2×2 mesh, with the ions' part from the harmonic modes at Γ. One soft mode can dominate that part in a cell.", "known_error": "These weren't themselves checked against measurements. In 356 oxide cells both constants were a median 2% above those of a method in VASP, whose static constant erred by about 25% against measured oxides. That one was 1.6 to 1.8 times too high for five of nine films with much La or Zr, and only 0.4 to 0.6 of the four highest measured constants, those of Nb₂O₅, SrTa₂O₆, LaLuO₃ and a bismuth borate.", "electronic_dielectric_constant": 3.94, "static_dielectric_constant": 16.1, "mean_born_charges_e": {"Al": 2.91, "Hf": 4.98, "O": -2.35, "Y": 3.88, "Zr": 4.92}}, "run_times": ["r²SCAN+rVV10 relaxation, perturbation theory with a field and Allen–Feldman sums in our DFT code (98 atoms): 555 s on 16 vCPUs (AMD EPYC)."]}